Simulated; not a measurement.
{"formula": "CsNpTe2", "space_group": "P6_3/mmc", "property": "Bader charges", "method": {"name": "r²SCAN+rVV10, with Bader's analysis of the density", "program": "our DFT code", "known_error": "In our tests on over 100 crystals, our DFT code's and VASP's mean charges of an element differed by 0.01 e in the median, and by about 0.3 e at most, in perchlorates, where our DFT code's match a calculation with all the electrons."}, "notes": ["A Bader charge is not an oxidation state: in a salt it's usually smaller, and in an alloy it also counts how the atoms share the space.", "Our own script averages the atoms' charges, and gives any maximum of the density on a bond between two like atoms of a non-metal or metalloid to those atoms.", "The values leave out spin–orbit coupling.", "The remaining notes are on the crystal's structure and ground state.", "A partly filled 5f shell has several states in r²SCAN, and a calculation can end in one that is up to 0.1 eV per atom above the lowest, with another gap and another ranking of the magnetic orders.", "The ground state's moments on neptunium are the spins alone, without the orbital moments that spin–orbit coupling brings. The real moments on neptunium, and their order, may be quite different, or they may vanish.", "With moments on an open 5f shell, the gap in r²SCAN+rVV10 was typically one to two thirds of HSE06's in our tests, both without spin–orbit coupling, which may narrow them.", "With spin–orbit coupling a gap in r²SCAN+rVV10 is usually too narrow, so it needn't be nearer the real one than the gap without.", "r²SCAN+rVV10 can choose the wrong magnetic order, or give one to a crystal that really has none."], "caution": "The crystal's structure or ground state is in some doubt; see the notes after the results.", "values": {"mean_charges_e": {"Cs": 0.75, "Np": 1.69, "Te": -1.22}, "mean_basin_volumes_Å3": {"Cs": 40.2, "Np": 24.3, "Te": 49.2}}, "structure": {"cell": {"a": 4.619, "c": 17.724}, "sites": [["Cs", "2c", "1/3", "2/3", 0.25], ["Np", "2a", 0, 0, 0], ["Te", "4f", "1/3", "2/3", 0.5979]], "relaxed_in": "r²SCAN+rVV10", "starting_structure": "a calculated one from the Alexandria database"}, "ground_state": {"method": "r²SCAN+rVV10", "program": "our DFT code", "energy_above_hull_meV_per_atom": 0, "magnetic_order": "ferromagnetic", "kind_of_order_is_decided_in_this_method": false}, "notes_on_the_results": {"notes": ["The remaining notes are on the crystal's structure and ground state.", "The magnetic order is undecided, since the lowest states are too close to rank with confidence.", "A distortion to a lower symmetry shifts atoms by up to 0.02 Å, which is averaged out in the structure that is given."]}, "run_times": {"this_property": ["Our DFT code, r²SCAN+rVV10 single point with Bader charges (8 atoms, 128 k-points, spin-polarised): 98 s on 16 vCPUs (Intel Xeon)."]}}